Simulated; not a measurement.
{"material": "amorphous SiO₂/largely crystalline HfO₂ with an oxide layer of 50% Ga and 50% Yb", "family": "dipole layers between amorphous silica and largely crystalline hafnia", "design": {"dopant": "Ga", "codopant": "Yb", "share": 50}, "added_cations_1e14_per_cm2": {"Ga": 3.63, "Yb": 3.63}, "method": "Learned potentials made this structure. NEP89 quenched the two films, and PET-MAD relaxed them, and then, with every mass set to 25 u, melted the middle of the stack at 5000 K, held it at 3200 K for 4.5 ps, cooled it to 1400 K in 9 ps and then to 100 K, and relaxed it. r²SCAN in VASP at 420 eV (PAW, Γ point, dipole correction) then relaxed it for up to 12 steps, towards 0.12 eV/Å. Atoms tagged 0 stayed where the potentials put them, and those tagged 2 moved as one body. A threshold shift is the vacuum step of a blank, which is the same stack with a layer of HfO₂, less this stack's. The learned potential is poor for open 4f shells, so it melted Lu in place of Yb, and only the DFT relaxation tells the two apart. There Yb is trivalent, with its 4f electrons held in the core, so their levels are left out of the gap. Our DFT code has no PAW file of Eu, Gd or Yb with 4f in the core, so VASP calculated these cells. The undoped ones are our DFT code's.", "check_against_measurements": "This method missed its check: for six elements, differences between mean shifts were 0.32 V off, where 0.25 was allowed and predicting no change gives 0.44. That supports a large change's direction, and not its size. The other quantities are unchecked. No measured shift was compared for Ga. No measured shift was compared for Yb.", "limits": "There is no silicon channel, gate metal or fixed charge, and the layer was put at the interface by hand. The potentials have no explicit long-range electrostatics. PET-MAD's energies favour large dipoles more than r²SCAN's do, so it probably exaggerates differences between layers. The slab's free faces can set its gap. The melt's height is fixed by an assumed volume for each oxide, which the added thickness mostly repeats.", "note": "This is one small glass. Its step scatters from glass to glass by 0.6 to 1.2 V, depending on the layer, so only the mean of many is a prediction. A state's shares are of its weight inside VASP's PAW spheres, and another division would give other shares.", "zero_of_the_shifts": "The blank only adds HfO₂ to HfO₂, which should shift nothing, yet its vacuum step lies 0.26 ± 0.05 V from that of the stack with no layer, for an unknown cause. So the zero of these shifts is unsure by about that much, and those from the blank were mostly more negative than the measured ones.", "threshold_shift_of_all_cells_V": {"mean": 0.029, "standard_error": 0.077, "cells": 128, "mean_from_the_stack_with_no_layer": 0.294}, "r2SCAN": {"vacuum_step_hafnia_less_silica_eV": -2.129, "slab_gap_eV": 3.679, "highest_filled_state_shares": {"O": 0.94, "Si": 0.0, "Hf": 0.02, "Ga": 0.02, "Yb": 0.02}, "lowest_empty_state_shares": {"O": 0.14, "Si": 0.0, "Hf": 0.86, "Ga": 0.0, "Yb": 0.0}, "threshold_shift_V": 0.839, "largest_force_left_eV_per_angstrom": 0.078, "dopants": {"Ga": {"effective_coordination_number": 3.95, "oxygen_bond_angstrom": 1.869, "share_of_its_oxygens_on_Si": 0.44, "share_of_its_oxygens_on_Hf": 0.62}, "Yb": {"effective_coordination_number": 5.33, "oxygen_bond_angstrom": 2.204, "share_of_its_oxygens_on_Si": 0.44, "share_of_its_oxygens_on_Hf": 0.72}}, "Si_O_Si_bridges": 41, "oxygens_on_one_Si": 14, "O_O_bonds": 0}, "structure_from_the_learned_potentials": {"cell_angstrom": [10.5, 10.5, 29.0], "elements": "O Si O Si O O O Si Si Si Si O O O O O O O Si O O O O O O O O Si Si O O O Si Si Si Si O O O O O Si O Si Si O O Si O O O Si Si Si O O Si O O O O O O O O O O Si Si O O Si O O O Hf Hf O O O O Hf Hf O O Hf O O O Hf Hf O Hf O O O O O O Hf Hf Hf O Hf Hf O O O O O O O O O Hf Hf Hf O O O O Hf Hf O O O Hf O O Hf O Hf Hf O Hf O O O O Hf O O O O O Ga Yb Yb O O O O O O Ga Yb Ga O O Yb Ga O O O", "tags": "00011100100010000111001100100010110000110000111000011111110011111011111012211122112222122111112111222211121111111112222122222211112121212212222211111111111111111111", "positions_angstrom": [[5.39, 8.342, 5.871], [2.246, 3.444, 5.955], [2.34, 6.485, 7.939], [4.814, 10.124, 11.343], [9.051, 5.217, 10.663], [6.648, 8.97, 14.041], [1.194, 2.421, 5.237], [0.856, 8.887, 6.454], [7.796, 4.341, 10.149], [4.861, 2.137, 6.57], [2.404, 6.354, 6.31], [0.125, 1.775, 7.562], [9.916, 9.025, 10.103], [1.341, 10.381, 6.016], [5.27, 7.155, 8.187], [6.27, 3.005, 6.582], [5.158, 4.375, 8.43], [4.29, 3.18, 10.742], [2.181, 1.105, 11.142], [8.096, 6.093, 13.168], [3.773, 2.955, 5.662], [7.704, 4.504, 8.465], [4.897, 2.018, 14.594], [5.847, 7.163, 12.341], [3.962, 6.274, 5.941], [1.108, 8.76, 8.051], [1.956, 8.244, 10.352], [6.443, 4.4, 7.434], [5.823, 9.786, 6.485], [7.312, 9.922, 5.896], [8.036, 0.248, 10.448], [1.628, 7.661, 5.715], [6.657, 5.768, 12.457], [7.083, 1.523, 10.635], [0.986, 2.712, 8.542], [5.941, 8.342, 9.042], [6.418, 5.698, 6.442], [5.719, 9.681, 8.114], [3.538, 0.347, 10.69], [0.203, 8.139, 12.418], [4.353, 1.982, 8.121], [0.433, 1.247, 6.059], [5.031, 0.62, 6.011], [8.786, 10.09, 6.449], [0.67, 8.964, 11.13], [5.251, 8.877, 10.399], [4.441, 9.39, 12.747], [1.553, 7.498, 8.953], [9.752, 8.802, 6.186], [9.444, 0.815, 5.597], [1.853, 4.984, 5.62], [1.139, 4.47, 13.129], [0.085, 5.106, 10.236], [5.335, 8.228, 13.459], [1.081, 10.471, 11.524], [2.27, 1.926, 15.912], [4.979, 1.22, 15.978], [5.912, 0.863, 11.62], [0.121, 3.906, 9.19], [8.699, 10.322, 8.064], [7.546, 8.271, 9.33], [6.607, 5.113, 10.96], [5.881, 4.786, 13.517], [0.416, 6.485, 9.506], [1.621, 1.934, 9.847], [2.088, 3.343, 7.554], [0.978, 4.755, 11.538], [8.555, 9.566, 9.478], [4.898, 2.972, 9.284], [6.337, 2.161, 9.373], [9.594, 7.608, 15.083], [5.295, 6.881, 6.585], [4.616, 2.207, 17.299], [7.807, 0.606, 23.758], [7.479, 9.356, 21.945], [4.645, 5.609, 19.595], [7.572, 0.358, 18.198], [0.715, 7.686, 20.082], [10.248, 0.611, 23.708], [4.95, 9.362, 21.749], [1.619, 2.208, 18.268], [0.069, 9.208, 15.84], [1.117, 4.106, 22.234], [2.556, 4.104, 23.76], [4.997, 7.61, 23.707], [8.953, 5.856, 23.334], [8.368, 6.105, 19.243], [7.807, 4.106, 23.763], [2.23, 2.356, 21.946], [0.187, 2.386, 19.56], [7.108, 7.564, 18.464], [8.004, 4.866, 16.446], [7.62, 4.303, 18.345], [7.009, 2.358, 18.317], [2.557, 0.605, 23.76], [6.975, 7.623, 16.459], [5.734, 7.557, 20.019], [1.021, 0.547, 20.188], [7.479, 2.357, 21.947], [3.702, 5.855, 23.335], [3.702, 9.354, 23.334], [6.367, 4.107, 22.235], [0.252, 6.675, 17.816], [10.341, 5.808, 19.592], [10.341, 9.527, 19.583], [2.229, 9.356, 21.946], [3.79, 0.788, 19.315], [6.083, 9.361, 18.195], [0.495, 3.16, 13.786], [0.981, 4.217, 20.173], [0.63, 0.066, 14.641], [6.261, 4.112, 20.085], [6.005, 5.728, 18.044], [8.726, 9.907, 16.53], [5.184, 2.331, 19.41], [1.116, 0.606, 22.235], [8.953, 2.356, 23.336], [10.248, 4.111, 23.704], [10.202, 2.363, 21.75], [4.15, 5.117, 16.023], [7.808, 7.606, 23.759], [1.117, 7.606, 22.232], [8.952, 9.356, 23.334], [2.557, 7.604, 23.758], [10.201, 9.365, 21.748], [10.2, 5.865, 21.749], [4.722, 9.506, 19.635], [8.477, 8.966, 19.087], [6.26, 0.554, 20.054], [2.592, 0.474, 17.618], [2.229, 5.854, 21.945], [2.793, 6.145, 15.045], [6.366, 7.606, 22.234], [3.094, 8.999, 18.548], [6.366, 0.605, 22.233], [6.502, 0.57, 16.275], [7.48, 5.855, 21.948], [10.248, 7.611, 23.705], [3.835, 3.817, 19.223], [3.702, 2.355, 23.336], [4.952, 2.362, 21.752], [4.997, 4.11, 23.707], [4.998, 0.607, 23.706], [4.95, 5.864, 21.75], [0.464, 5.77, 13.91], [9.641, 7.024, 13.307], [10.054, 5.665, 16.034], [2.872, 3.656, 17.16], [2.491, 1.855, 12.589], [3.078, 6.295, 18.673], [1.554, 4.972, 16.152], [4.537, 7.304, 14.557], [2.752, 4.686, 13.484], [0.81, 9.732, 17.702], [2.027, 7.572, 17.899], [4.374, 3.201, 12.903], [1.475, 1.664, 14.283], [9.299, 0.926, 19.051], [3.972, 10.464, 16.276], [6.122, 5.784, 15.602], [7.145, 9.339, 15.699], [1.855, 7.774, 16.0], [9.561, 3.91, 18.644], [7.968, 2.877, 10.968]]}, "structure_after_r2SCAN": {"cell_angstrom": [10.5, 10.5, 29.0], "elements": "O Si O Si O O O Si Si Si Si O O O O O O O Si O O O O O O O O Si Si O O O Si Si Si Si O O O O O Si O Si Si O O Si O O O Si Si Si O O Si O O O O O O O O O O Si Si O O Si O O O Hf Hf O O O O Hf Hf O O Hf O O O Hf Hf O Hf O O O O O O Hf Hf Hf O Hf Hf O O O O O O O O O Hf Hf Hf O O O O Hf Hf O O O Hf O O Hf O Hf Hf O Hf O O O O Hf O O O O O Ga Yb Yb O O O O O O Ga Yb Ga O O Yb Ga O O O", "tags": "00011100100010000111001100100010110000110000111000011111110011111011111012211122112222122111112111222211121111111112222122222211112121212212222211111111111111111111", "positions_angstrom": [[5.39, 8.342, 5.871], [2.246, 3.444, 5.955], [2.34, 6.485, 7.939], [4.794, 10.177, 11.29], [9.038, 5.234, 10.669], [6.656, 8.99, 13.795], [1.194, 2.421, 5.237], [0.856, 8.887, 6.454], [7.797, 4.338, 10.136], [4.861, 2.137, 6.57], [2.404, 6.354, 6.31], [0.125, 1.775, 7.562], [9.913, 9.035, 10.095], [1.341, 10.381, 6.016], [5.27, 7.155, 8.187], [6.27, 3.005, 6.582], [5.158, 4.375, 8.43], [4.232, 3.207, 10.69], [2.177, 1.1, 11.084], [7.893, 6.209, 13.134], [3.773, 2.955, 5.662], [7.704, 4.504, 8.465], [4.861, 2.08, 14.396], [5.657, 7.17, 12.186], [3.962, 6.274, 5.941], [1.108, 8.76, 8.051], [1.952, 8.215, 10.364], [6.443, 4.4, 7.434], [5.823, 9.786, 6.485], [7.312, 9.922, 5.896], [8.022, 0.254, 10.442], [1.628, 7.661, 5.715], [6.517, 5.811, 12.346], [7.084, 1.538, 10.637], [0.986, 2.712, 8.542], [5.941, 8.342, 9.042], [6.418, 5.698, 6.442], [5.719, 9.681, 8.114], [3.536, 0.382, 10.596], [0.174, 8.142, 12.401], [4.353, 1.982, 8.121], [0.433, 1.247, 6.059], [5.031, 0.62, 6.011], [8.786, 10.09, 6.449], [0.663, 8.959, 11.115], [5.258, 8.923, 10.38], [4.354, 9.456, 12.686], [1.553, 7.498, 8.953], [9.752, 8.802, 6.186], [9.444, 0.815, 5.597], [1.853, 4.984, 5.62], [1.052, 4.504, 13.044], [0.064, 5.133, 10.19], [5.279, 8.281, 13.32], [1.103, 10.458, 11.496], [2.223, 1.972, 15.742], [4.98, 1.292, 15.77], [5.893, 0.891, 11.596], [0.121, 3.906, 9.19], [8.699, 10.322, 8.064], [7.545, 8.269, 9.332], [6.571, 5.117, 10.881], [5.747, 4.841, 13.408], [0.369, 6.51, 9.454], [1.601, 1.928, 9.822], [2.088, 3.343, 7.554], [1.002, 4.797, 11.456], [8.548, 9.57, 9.476], [4.889, 2.98, 9.266], [6.337, 2.196, 9.382], [9.537, 7.644, 14.969], [5.295, 6.881, 6.585], [4.635, 2.314, 17.063], [7.812, 0.78, 23.46], [7.484, 9.53, 21.647], [4.658, 5.767, 19.318], [7.59, 0.504, 17.91], [0.731, 7.853, 19.802], [10.253, 0.785, 23.409], [4.955, 9.536, 21.451], [1.635, 2.342, 18.064], [0.071, 9.215, 15.645], [1.121, 4.28, 21.936], [2.561, 4.279, 23.462], [5.002, 7.785, 23.409], [8.958, 6.03, 23.036], [8.368, 6.256, 18.98], [7.812, 4.28, 23.464], [2.234, 2.53, 21.648], [0.176, 2.549, 19.281], [7.126, 7.724, 18.216], [7.95, 4.934, 16.212], [7.617, 4.445, 18.105], [7.03, 2.501, 18.06], [2.562, 0.779, 23.462], [6.996, 7.735, 16.235], [5.754, 7.721, 19.755], [1.008, 0.714, 19.914], [7.484, 2.532, 21.648], [3.706, 6.03, 23.037], [3.707, 9.529, 23.036], [6.371, 4.282, 21.937], [0.216, 6.849, 17.57], [10.327, 5.97, 19.322], [10.325, 9.703, 19.317], [2.234, 9.53, 21.647], [3.818, 0.938, 19.071], [6.105, 9.512, 17.931], [0.437, 3.16, 13.653], [0.966, 4.38, 19.892], [0.598, 0.059, 14.447], [6.274, 4.267, 19.819], [6.02, 5.885, 17.795], [8.74, 10.02, 16.302], [5.196, 2.476, 19.128], [1.12, 0.78, 21.936], [8.958, 2.531, 23.037], [10.253, 4.286, 23.406], [10.207, 2.537, 21.452], [4.149, 5.21, 15.873], [7.812, 7.78, 23.461], [1.122, 7.78, 21.934], [8.957, 9.53, 23.036], [2.562, 7.779, 23.46], [10.206, 9.539, 21.45], [10.205, 6.039, 21.45], [4.751, 9.666, 19.359], [8.479, 9.121, 18.838], [6.277, 0.717, 19.786], [2.575, 0.588, 17.414], [2.234, 6.029, 21.647], [2.805, 6.241, 14.93], [6.371, 7.78, 21.936], [3.097, 9.16, 18.349], [6.371, 0.78, 21.935], [6.516, 0.673, 16.016], [7.484, 6.029, 21.65], [10.253, 7.785, 23.406], [3.876, 3.976, 18.934], [3.707, 2.529, 23.038], [4.956, 2.536, 21.453], [5.002, 4.284, 23.408], [5.002, 0.782, 23.408], [4.955, 6.039, 21.452], [0.236, 5.728, 13.776], [9.502, 7.049, 13.189], [10.005, 5.682, 15.875], [2.877, 3.731, 16.923], [2.48, 1.883, 12.504], [3.096, 6.485, 18.47], [1.542, 5.094, 16.008], [4.533, 7.395, 14.474], [2.651, 4.782, 13.426], [0.812, 9.829, 17.476], [1.994, 7.744, 17.726], [4.268, 3.292, 12.802], [1.418, 1.661, 14.121], [9.318, 1.078, 18.756], [3.972, 10.551, 16.109], [6.119, 5.89, 15.421], [7.177, 9.435, 15.441], [1.86, 7.892, 15.801], [9.572, 4.093, 18.341], [7.973, 2.889, 10.975]]}, "run_times": ["melt and quench of 2 cells with the learned potential PET-MAD, 64 runs (164 atoms): 2,583 to 5,877 s each on 4 vCPUs (AMD EPYC, Intel Xeon).", "r²SCAN relaxation in VASP, 128 runs (164 atoms): 961 to 6,635 s each on 16 vCPUs (AMD EPYC, Intel Xeon).", "HSE06 single point in VASP, 4 runs (164 atoms): 1,147 to 1,885 s each on 16 vCPUs (AMD EPYC, Intel Xeon)."]}